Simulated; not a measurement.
{"formula": "Hf6MoIr5", "space_group": "Cmmm", "property": "Bader charges", "method": {"name": "r²SCAN, with Bader's analysis of the density", "program": "our DFT code", "known_error": "In our tests on over 100 crystals, our DFT code's and VASP's mean charges of an element differed by 0.01 e in the median, and by about 0.3 e at most, in perchlorates, where our DFT code's match a calculation with all the electrons."}, "notes": ["Sites are numbered by element in the order of the structure's list, and are given only where an element's atoms differ by 0.05 e or more.", "A Bader charge is not an oxidation state: in a salt it's usually smaller, and in an alloy it also counts how the atoms share the space.", "Our own script averages the atoms' charges, and gives any maximum of the density on a bond between two like atoms of a non-metal or metalloid to those atoms.", "Electrons between the atoms, as in an electride, count as an atom's unless the density has a maximum there.", "The values leave out spin–orbit coupling."], "values": {"mean_charges_e": {"Hf": 1.68, "Mo": -0.76, "Ir": -1.86}, "charges_of_unlike_sites_e": {"Hf1": 1.63, "Hf2": 1.7, "Ir1": -1.92, "Ir2": -1.97, "Ir3": -1.73}, "mean_basin_volumes_Å3": {"Hf": 12.6, "Mo": 19.3, "Ir": 22.9}}, "structure": {"cell": {"a": 4.57, "b": 13.717, "c": 6.666}, "sites": [["Hf", "4k", 0, 0, 0.2495], ["Hf", "8n", 0, 0.3334, 0.2506], ["Mo", "2b", 0.5, 0, 0], ["Ir", "2c", 0.5, 0, 0.5], ["Ir", "4i", 0, 0.1681, 0], ["Ir", "4j", 0, 0.1676, 0.5]], "relaxed_in": "r²SCAN", "starting_structure": "a calculated one from the Alexandria database"}, "ground_state": {"method": "r²SCAN", "program": "our DFT code", "energy_above_hull_meV_per_atom": 35, "magnetic_order": "none"}, "run_times": {"this_property": ["Our DFT code, r²SCAN single point with Bader charges (12 atoms, 432 k-points): 19 s on 16 vCPUs (AMD EPYC)."]}}